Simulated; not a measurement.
{"formula": "NdB6", "space_group": "Pm-3m", "property": "the gap and the moments in HISS, a hybrid with two range separations", "method": {"name": "a middle-range hybrid, starting from the crystal as relaxed in r²SCAN", "program": "dft", "run_in": "HISS", "in_general": "HISS has exact exchange only at middle range (Lucero et al., 2012). Spin–orbit coupling and zero-point motion are left out. Allowing for those, in our tests it usually beat HSE06 in main-group semiconductors above 1.5 eV (tetrahedral ones mostly within 0.3), copper and silver halides, and wide-gap ionic crystals, though there it stays too narrow. Narrower gaps were too wide, and transition-metal oxides' by up to 3 eV. The DFT code gives the levels and the moments, and our own scripts find the band edges among them.", "caveats": ["The 4f electrons of Nd are held in the core, so these bands lack their levels, some of which may really lie inside a gap.", "The authors of HISS fitted its three parameters partly to the band gaps of a small set of solids, and this crystal may have been among them.", "Our PAW files hold the 4f electrons of Nd in the core, as those of a trivalent ion, so its 4f moments and levels are left out unless a method treats that shell by name."]}, "notes": ["The DFT code calculated the crystal as relaxed in r²SCAN, with no atom moved, in HISS, which has exact exchange only at middle range, on PBE: at most 36%, where two electrons are 0.8 Å apart, and none where they meet or are far apart.", "The ground state has no moments and none were allowed here, so a gap that needs them would be missed.", "The 4f electrons of Nd are held in the core, so these bands lack their levels, some of which may really lie inside a gap."], "values": {"band_gap_by_HISS_in_eV": 0, "excess_of_the_least_direct_gap_over_the_band_gap_by_HISS_in_eV": null}, "structure": {"cell": {"a": 4.129}, "sites": [["Nd", "1a", 0, 0, 0], ["B", "6f", 0.1998, 0.5, 0.5]], "relaxed_in": "r²SCAN", "starting_structure": "a measured one from the Crystallography Open Database"}, "notes_on_the_results": {"notes": ["Band gap (HISS): none.", "Band gap (r²SCAN): none, so it is a metal. The density of states at the Fermi level, averaged over about 0.1 eV, is 0.10 per eV per atom."]}, "run_times": {"this_calculation": ["HISS single point (7 atoms, 256 k-points): 4 s on 16 vCPUs (AMD EPYC)."]}}